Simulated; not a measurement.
{"formula": "V2Rh6Ir", "space_group": "C2/m", "property": "Mössbauer parameters", "of": {"nucleus": "193Ir"}, "method": {"name": "r²SCAN", "program": "dft", "known_error": "These runs use's own PAW data, which differ from the ground state's."}, "notes": ["Spin–orbit coupling is left out, which can move the gradients at and beside Ir. In our tests it moved some heavy elements' by next to nothing, and Bi's in Bi₂Se₃ by over half."], "values": {"sites": {"Ir": {"isomer_shift_mm_per_s": 1.31, "quadrupole_splitting_mm_per_s": -1.58, "Vzz_1e21_V_per_m2": -10.2, "asymmetry": 0.14, "Vzz_axis": "at 48° to its shortest bond (to Rh)"}}}, "structure": {"cell": {"a": 11.39, "b": 3.744, "c": 6.052, "beta": 108.15}, "sites": [["V", "4i", 0.4424, 0, 0.6768], ["Rh", "4i", 0.1067, 0, 0.6619], ["Rh", "4i", 0.216, 0, 0.3348], ["Rh", "4i", 0.3356, 0, 0.9962], ["Ir", "2a", 0, 0, 0]], "relaxed_in": "r²SCAN", "starting_structure": "a calculated one from the Alexandria database"}, "ground_state": {"method": "r²SCAN", "program": "dft", "energy_above_hull_meV_per_atom": 78, "magnetic_order": "none"}, "notes_on_the_results": {"notes": ["The parameters are for atoms at rest. Velocities are for the γ ray of 73 keV. The splitting has the sign of eQVzz, for the ground level's tabulated quadrupole moment Q of +751 mb (Stone, IAEA, INDC(NDS)-0833, 2021).", "By Löwdin's projections in the DFT code, Ir's d orbitals hold 7.88 electrons, and dxy + dx²−y² − (dxz + dyz)/2 − dz² is 0.00, with z along the axis of Vzz. These counts move charge from anions to cations, so they compare only between sites with like neighbours, and to about 0.03 electron. A positive imbalance makes Vzz more positive, but uneven p orbitals, which aren't counted, often outweigh it.", "The isomer shift is against Ir metal, from the density at the nucleus by a straight line that is fitted to the measured shifts of 7 sites. So few sites make the known error itself unsure, and five of them are complex ions, which we calculated in salts of our own choice."]}, "run_times": {"this_property": ["r²SCAN single point with electric field gradients (9 atoms, 3,402 k-points): 80 s on 16 vCPUs (Intel Xeon).", "r²SCAN single point with electric field gradients on a coarser k-mesh as a check (9 atoms, 1,617 k-points): 82 s on 4 vCPUs (Intel Xeon).", "r²SCAN single point (9 atoms, 784 k-points): 31 s on 16 vCPUs (Intel Xeon).", "Together these used 35 vCPU-minutes."]}}